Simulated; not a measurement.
{"formula": "Hf2RuPdSb2", "space_group": "I-42d", "property": "electric field gradients and quadrupole couplings", "method": {"name": "r²SCAN", "program": "dft", "known_error": "In our tests on 74 crystals, 83 quadrupole couplings of various elements lay typically 10% from the measured ones, and within 25% four times in five, though small ones can be far off."}, "notes": ["The gradients are for atoms at rest. Vzz is the tensor's principal value of largest size. A coupling is the size of eQVzz/h, for the isotope's tabulated quadrupole moment Q (Stone, IAEA, INDC(NDS)-0833, 2021).", "Spin–orbit coupling is left out, which can move the gradients at and beside Hf and Sb. In our tests it moved some heavy elements' by next to nothing, and Bi's in Bi₂Se₃ by over half."], "caution": "Some of these results are doubtful; see the notes after them.", "values": {"sites": {"Hf": {"Vzz_1e21_V_per_m2": -8.92, "asymmetry": 0.9, "isotope": "177Hf", "quadrupole_coupling_size_MHz": 727, "highest_NQR_line_MHz": 142}, "Ru": {"Vzz_1e21_V_per_m2": 0.43, "asymmetry": 0.0, "isotope": "101Ru", "quadrupole_coupling_size_MHz": 4.83, "highest_NQR_line_MHz": 1.45}, "Pd": {"Vzz_1e21_V_per_m2": null}, "Sb": {"Vzz_1e21_V_per_m2": -6.19, "asymmetry": 0.83, "Vzz_axis": "at 35° to its shortest bond (to Ru)", "isotope": "121Sb", "quadrupole_coupling_size_MHz": 81.3, "highest_NQR_line_MHz": 22.1}}}, "structure": {"cell": {"a": 6.305, "c": 12.571}, "sites": [["Hf", "8d", 0.244, 0.25, 0.125], ["Ru", "4a", 0, 0, 0], ["Pd", "4b", 0, 0, 0.5], ["Sb", "8d", 0.7554, 0.25, 0.125]], "relaxed_in": "r²SCAN", "starting_structure": "a calculated one from the Open Quantum Materials Database"}, "ground_state": {"method": "r²SCAN", "program": "dft", "energy_above_hull_meV_per_atom": 0, "magnetic_order": "none"}, "notes_on_the_results": {"notes": ["In 10²¹ V/m², Vzz comes out as −0.32 (asymmetry 0.00) at Pd. That isn't given as a value, since it's what is left of large parts that cancel, on which our codes have disagreed.", "By Löwdin's projections, Sb's p orbital along the axis of Vzz holds 1.23 electrons, and the two across it 1.22 each on average. These counts move charge from anions to cations, so they compare only between sites with like neighbours, and to about 0.03 electron. In our tests an imbalance of under 0.2 electron followed the gradient poorly.", "Where the asymmetry is near 1, Vzz's sign and axis say little.", "The remaining notes are on the crystal's structure and ground state.", "Without spin–orbit coupling, a narrow gap in r²SCAN of a compound of Sb, Te, Hg or Tl can be too wide as well as too narrow."]}, "run_times": {"this_property": ["r²SCAN single point with electric field gradients (12 atoms, 147 k-points): 30 s on 4 vCPUs (AMD EPYC).", "r²SCAN single point (12 atoms, 147 k-points): 36 s on 4 vCPUs (AMD EPYC).", "Together these used 4.4 vCPU-minutes."]}}